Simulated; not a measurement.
{"formula": "Sc3Ir6Si5", "space_group": "Pmmn", "property": "orbital make-up of the electronic states", "method": {"name": "r²SCAN, with Löwdin's projections of the states", "program": "our DFT code", "known_error": "In our tests on 61 crystals, our DFT code and VASP agreed within 0.05 eV on a centre and 1 point on a share nine times in ten, but another choice of orbitals often changes a share by 10 to 60% of itself, and typically moves a centre by 0.1 eV, or by 0.3 for an early metal's d and 0.7 for a metal's p."}, "notes": ["Our DFT code projects the states on free atoms' orbitals, made orthogonal by Löwdin's method, and our own script averages over energy, so counts and shares are approximate.", "A shell's centre is the mean energy of the middle 80% of its filled states, over all its element's atoms, and its marks are the means around their 10% and 90% points. Its count includes its share of the bonds, so a formally empty shell has one too.", "Energies are from the Fermi level, and states are counted down to −12 eV, or −17 for Sc 3d and Si 3p. A shell may have gaps between its marks, so its centre is a mean and needn't be a level. Weight in a distant band can pull a mark far out, and the centre too.", "Densities of states are of both spins, and are converged to about 5%, except beside narrow peaks and in dips. Those at the Fermi level are averaged over about 0.1 eV, so beside a steep edge they take in its tail.", "The rest of the states lies in shells that aren't named, such as most elements' outer s, or in no orbital, as between the atoms. Most metals' empty p shells aren't projected on, so their neighbours' counts and shares take in part of that weight.", "The d shell of Sc is wide enough to take in part of the neighbours' states, so its weight in the filled states and at the Fermi level can be too high.", "These states are calculated without spin–orbit coupling, which would split Ir 5d."], "structure": {"origin_choice": 2, "cell": {"a": 3.986, "b": 12.156, "c": 8.717}, "sites": [["Sc", "2a", 0.25, 0.25, 0.2435], ["Sc", "4e", 0.25, 0.5523, 0.2569], ["Ir", "2b", 0.25, 0.75, 0.1174], ["Ir", "2b", 0.25, 0.75, 0.4701], ["Ir", "4e", 0.25, 0.0865, 0.5118], ["Ir", "4e", 0.25, 0.5647, 0.9078], ["Si", "2a", 0.25, 0.25, 0.6909], ["Si", "4e", 0.25, 0.1292, 0.9623], ["Si", "4e", 0.25, 0.5944, 0.6407]], "relaxed_in": "r²SCAN", "starting_structure": "a calculated one from the Alexandria database"}, "values": {"filled_shells": {"Sc 3d": {"electrons_per_atom": 1.9, "centre_eV": -2.74, "lower_mark_eV": -7.2, "upper_mark_eV": -0.4}, "Ir 5d": {"electrons_per_atom": 8.1, "centre_eV": -3.68, "lower_mark_eV": -6.3, "upper_mark_eV": -1.6}, "Si 3p": {"electrons_per_atom": 2.9, "centre_eV": -4.73, "lower_mark_eV": -7.5, "upper_mark_eV": -1.2}}, "states_at_the_fermi_level_per_eV_per_atom": 0.36, "mean_states_per_eV_per_atom_in_ranges_from_the_fermi_level": {"−1.5 to 0 eV": 0.43, "−0.3 to 0 eV": 0.33, "0 to 0.3 eV": 0.36, "0 to 1.5 eV": 0.38}, "shares_at_the_fermi_level_percent": {"Ir 5d": 33, "Sc 3d": 32, "Si 3p": 21, "the rest": 14}, "states_at_the_fermi_level_per_eV_per_atom_of_its_element": {"Sc 3d": 0.54, "Ir 5d": 0.28, "Si 3p": 0.22}}, "ground_state": {"method": "r²SCAN", "program": "our DFT code", "energy_above_hull_meV_per_atom": 35, "magnetic_order": "none"}, "notes_on_the_results": {"notes": ["Within 1.5 eV of the Fermi level the density of states, per eV and atom and averaged over about 0.1 eV, is highest (0.76) at the upper end of that range. Within 1.5 eV of the Fermi level it is lowest (0.24) at +0.55 eV."]}, "run_times": {"this_property": ["Our DFT code, r²SCAN single point with density of states (28 atoms, 108 k-points, 816-point k-mesh for the density of states): 4.0 min on 16 vCPUs (Intel Xeon)."]}}